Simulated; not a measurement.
{"formula": "C16H16Cl2O2Sn", "space_group": "Cc", "property": "relaxed structure and formation energy", "method": {"name": "r²SCAN+rVV10", "program": "dft", "known_error": "On molecular and organic crystals with hydrogen in our tests, none with a Hubbard U, it put 14 formation energies 0.1 eV per atom below their measured enthalpies, and made volumes 5% too small, on average. Its competing phases and elements may have used any of our builds. Put on one zero, their energies agreed within 0.13 meV per atom in nine of ten, but about one magnetic run in fifty ended in another state."}, "notes": ["The values with spin–orbit coupling rest on a further run, with no atom moved. All the others leave it out.", "The hull is built from a list of measured and predicted phases of these elements, in the same method. Most of those were relaxed by a learned potential and then loosely by DFT, which in a few left the potential's cell as it was.", "The formation energy leaves out zero-point energy, which matters with so much hydrogen.", "An organic compound can lie far above the hull and still keep, since its bonds change only over high barriers.", "The groups are judged by their atoms' distances, and leave out bonds to metals.", "A label such as H1 counts that element's sites, in the structure's order.", "Our list of phases has no other structure of this formula, so none was compared.", "The gap in r²SCAN+rVV10 is typically 20 to 30% too narrow, by our tests."], "values": {"formation_energy_eV_per_atom": -0.142, "energy_above_hull_meV_per_atom": 239, "cohesive_energy_eV_per_atom": 4.8, "band_gap_eV": 4.27, "gap_is_direct": false, "least_direct_gap_eV": 4.29, "density_g_per_cm3": 1.75, "volume_Å3_per_atom": 11.02, "magnetic_order": "none", "formation_energy_with_spin_orbit_eV_per_atom": -0.141, "band_gap_with_spin_orbit_eV": 4.27, "least_direct_gap_with_spin_orbit_eV": 4.29, "covalent_groups_of_non_metals_per_formula_unit": {"C6H5": 2, "C2HCl2O2": 1, "C2H5": 1}, "dimensions_of_bonding": 1, "is_polar": true, "nearest_neighbours_Å": {"H–C": 1.08, "C–O": 1.25, "C–C": 1.39, "C–Cl": 1.77, "Sn–C": 2.13}, "neighbours": {"Sn": "3 C (2 at 2.13 and 1 at 2.14 Å) and 2 O at 2.23 and 2.34 Å [SnC₃O₂ trigonal bipyramid]", "H1, H2, H3, H4, H5, H6, H7, H8, H9, H10, H11, H12, H13, H14, H15 and H16": "1 C at 1.08 to 1.10 Å", "C1 and C7": "2 C at 1.40 Å (119° apart) and 1 Sn at 2.13 Å", "C2, C5, C6, C8, C9, C10, C12, C14, C15 and C16": "1 H at 1.08 to 1.09 Å and 2 C at 1.39 to 1.40 Å (C–C–C 120 to 121°)", "C3": "2 O at 1.25 Å (126° apart) and 1 C at 1.54 Å", "C4": "1 H at 1.09 Å, 1 C at 1.54 Å and 2 Cl at 1.77 and 1.78 Å", "C11": "3 H (2 at 1.09 and 1 at 1.10 Å) and 1 C at 1.52 Å", "C13": "2 H at 1.09 Å (107° apart), 1 C at 1.52 Å and 1 Sn at 2.14 Å (C–C–Sn 114°)", "O1 and O2": "1 C at 1.25 Å and 1 Sn at 2.23 to 2.34 Å (C–O–Sn 130 to 142°)", "Cl1 and Cl2": "1 C at 1.77 to 1.78 Å"}, "lowest_mixture_of_other_formulas": [{"formula": "CH4", "space_group": "I-43m", "share_of_atoms": 0.405, "formation_energy_eV_per_atom": -0.258, "structure_is_from": "the Materials Project"}, {"formula": "C", "share_of_atoms": 0.351}, {"formula": "SnCl2·2H2O", "space_group": "P2_1/c", "share_of_atoms": 0.243, "formation_energy_eV_per_atom": -1.137, "structure_is_from": "the Materials Project"}], "energy_above_that_mixture_meV_per_atom": 239}, "structure": {"cell": {"a": 12.336, "b": 11.811, "c": 11.208, "beta": 92.93}, "sites": [["Sn", "4a", -0.0011, 0.0446, -0.001], ["H", "4a", 0.0022, 0.4672, 0.7009], ["H", "4a", 0.1018, 0.1293, 0.6934], ["H", "4a", 0.1491, 0.1864, 0.4002], ["H", "4a", 0.1459, 0.266, 0.9851], ["H", "4a", 0.1463, 0.4373, 0.859], ["H", "4a", 0.1842, 0.4861, 0.5888], ["H", "4a", 0.2311, 0.0639, 0.9069], ["H", "4a", 0.2559, 0.3683, 0.538], ["H", "4a", 0.2827, 0.2108, 0.7389], ["H", "4a", 0.2927, 0.4282, 0.678], ["H", "4a", 0.3136, 0.4449, 0.9391], ["H", "4a", 0.3575, 0.3944, 0.0808], ["H", "4a", 0.3561, 0.1745, 0.1682], ["H", "4a", 0.3591, 0.3501, 0.2882], ["H", "4a", 0.4114, 0.019, 0.4537], ["H", "4a", 0.4376, 0.1575, 0.6181], ["C", "4a", 0.0029, 0.1948, 0.8944], ["C", "4a", 0.0026, 0.3909, 0.7545], ["C", "4a", 0.0258, 0.136, 0.2654], ["C", "4a", 0.0836, 0.2255, 0.3458], ["C", "4a", 0.0834, 0.2768, 0.9141], ["C", "4a", 0.0837, 0.3738, 0.8435], ["C", "4a", 0.1535, 0.0258, 0.5476], ["C", "4a", 0.1692, 0.1035, 0.6411], ["C", "4a", 0.2418, 0.0048, 0.9809], ["C", "4a", 0.2715, 0.1498, 0.6669], ["C", "4a", 0.2652, 0.4484, 0.5863], ["C", "4a", 0.3438, 0.0419, 0.5068], ["C", "4a", 0.3435, 0.4713, 0.0283], ["C", "4a", 0.3586, 0.1196, 0.5995], ["C", "4a", 0.4208, 0.189, 0.2359], ["C", "4a", 0.4221, 0.2872, 0.3046], ["O", "4a", 0.0131, 0.1596, 0.1566], ["O", "4a", 0.4962, 0.4532, 0.8136], ["Cl", "4a", 0.1406, 0.3365, 0.263], ["Cl", "4a", 0.4891, 0.2206, 0.9467]], "relaxed_in": "r²SCAN+rVV10", "before_relaxation": {"source": "a measured one from the Crystallography Open Database", "space_group": "Cc", "cell": {"a": 12.547, "b": 12.001, "c": 11.236, "beta": 93.45}, "sites": [["Sn", "4a", 0, 0.0491, 0], ["H", "4a", 0.0037, 0.4534, 0.7064], ["H", "4a", 0.1059, 0.119, 0.6855], ["H", "4a", 0.1313, 0.1899, 0.4028], ["H", "4a", 0.1376, 0.2636, 0.9747], ["H", "4a", 0.1393, 0.4246, 0.8559], ["H", "4a", 0.2048, 0.4904, 0.5982], ["H", "4a", 0.2291, 0.0553, 0.9171], ["H", "4a", 0.2578, 0.3831, 0.5411], ["H", "4a", 0.2738, 0.2001, 0.7299], ["H", "4a", 0.303, 0.4289, 0.6681], ["H", "4a", 0.3157, 0.4523, 0.9499], ["H", "4a", 0.3612, 0.4071, 0.0766], ["H", "4a", 0.3665, 0.1759, 0.1777], ["H", "4a", 0.3688, 0.3397, 0.291], ["H", "4a", 0.3954, 0.027, 0.4605], ["H", "4a", 0.4174, 0.1545, 0.6172], ["C", "4a", 0.0031, 0.1958, 0.8945], ["C", "4a", 0.0032, 0.3884, 0.7546], ["C", "4a", 0.0245, 0.1352, 0.2665], ["C", "4a", 0.0757, 0.2258, 0.348], ["C", "4a", 0.0831, 0.2749, 0.9135], ["C", "4a", 0.0839, 0.3712, 0.8432], ["C", "4a", 0.1505, 0.0236, 0.5462], ["C", "4a", 0.1645, 0.1, 0.6397], ["C", "4a", 0.2376, 0.0031, 0.9805], ["C", "4a", 0.2644, 0.1484, 0.6661], ["C", "4a", 0.2719, 0.4502, 0.5892], ["C", "4a", 0.3367, 0.0455, 0.5063], ["C", "4a", 0.3492, 0.4753, 0.028], ["C", "4a", 0.3496, 0.1212, 0.5993], ["C", "4a", 0.4227, 0.1886, 0.2367], ["C", "4a", 0.4234, 0.2857, 0.3054], ["O", "4a", 0.0139, 0.1584, 0.1575], ["O", "4a", 0.4973, 0.4532, 0.814], ["Cl", "4a", 0.1372, 0.3325, 0.268], ["Cl", "4a", 0.4768, 0.2172, 0.9351]]}}, "measured": ["Measured at 173 K: a = 12.547 Å, b = 12.001 Å, c = 11.236 Å and β = 93.45° (Amini et al., Acta Crystallographica E, 2006; COD 2210831). The relaxed volume is 3.4% smaller. In the measured cell, the relaxed fractional coordinates put every atom but H within 0.19 Å of its measured place, and every H within 0.31 Å. A measured place of H is often rough, above all where it was found with X-rays, which hardly see H and put it too near the atom that it is bonded to."], "notes_on_the_results": {"notes": ["DFT reaches this structure both by itself and after a learned potential has taken the relaxation's first steps. No distortion of lower symmetry was looked for, except any that an order of spins or orbitals brings, so the crystal may be unstable against one.", "The strongest bonds, judged by their lengths, form chains, and the shortest contact between those is H–H at 2.21 Å. Between atoms other than H it is C–O at 3.27 Å.", "The formation energy is relative to grey Sn, H₂ molecules, graphite, O₂ molecules and Cl₂ molecules.", "No moments survive from a start with parallel spins.", "The band gap is indirect, from the zone-boundary point k = (1, 0, 0) to the zone-boundary point k = (0.5, 0.5, −0.5). The least direct gap lies at the zone-boundary point k = (1, 0, 0). Here k is in the reciprocal axes of the conventional cell."]}, "run_times": {"relaxation_and_ground_state": ["The learned potential PET-MAD, first guess at the structure, which DFT may not use (74 atoms): 88 s on 4 vCPUs (AMD EPYC).", "r²SCAN+rVV10 single point, 3 runs (74 atoms): from 11 s (8 k-points) to 29 s (16 k-points, spin-polarised) on 16 vCPUs (AMD EPYC), summing to 69 s.", "r²SCAN+rVV10 relaxation, 4 runs (74 atoms): from 18 s (16 k-points, 2 steps) to 80 s (16 k-points, 13 steps) on 16 vCPUs (AMD EPYC), summing to 2.8 min.", "r²SCAN+rVV10 single point with band energies, 2 runs (74 atoms, 16 k-points): 44 s (bands at 37 k-points) and 64 s (bands at 52 k-points) on 16 vCPUs (AMD EPYC).", "r²SCAN+rVV10+SOC single point with band energies (74 atoms, 8 k-points, bands at 14 k-points): 48 s on 16 vCPUs (AMD EPYC).", "Together these used 1.8 vCPU-hours."]}}